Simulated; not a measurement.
{"formula": "Cu2SiS3", "space_group": "Cc", "property": "surface energy and band edges", "of": {"face": "(0 0 1)", "terminations": ["half a plane of Cu, with Si at 0.12 Å beneath it as cut", "half a plane of Cu, with S at 2.11 Å beneath it as cut"]}, "method": {"name": "r²SCAN on a slab", "program": "dft"}, "notes": ["The cut leaves half of one plane on each side, and a face that ends in a whole plane can have very different values.", "The cut breaks 11.4 Cu–S (2.28 to 2.30 Å) and 2.9 Si–S (2.25 Å) bonds per nm², for the two new faces together.", "The slab's two sides differ, so its energy and stress are their means, and any pair of numbers is in the order of the terminations.", "The slab is bare and stoichiometric. A learned potential (PET-OMat) chose its cut.", "The remaining notes are on the crystal's structure and ground state.", "r²SCAN puts Cu's and Ag's filled d levels too high, so such a compound's gap is typically 0.6 to 1.1 eV too narrow, and can close."], "caution": "Some of these results are doubtful; see the notes after them.", "values": {"mean_surface_energy_J_per_m2": null, "ionisation_energy_eV": null, "electron_affinity_eV": null}, "structure": {"cell": {"a": 6.308, "b": 11.102, "c": 6.288, "beta": 108.31}, "sites": [["Cu", "4a", 0, 0.0875, 0], ["Cu", "4a", 0.0003, 0.2551, 0.4978], ["Si", "4a", 0.0216, 0.4152, 0.0203], ["S", "4a", 0.3716, 0.4158, 0.117], ["S", "4a", 0.3824, 0.2387, 0.6178], ["S", "4a", 0.3868, 0.0757, 0.1448]], "relaxed_in": "r²SCAN", "starting_structure": "a calculated one from the Materials Project", "slab": {"atoms": 72, "thickness_A": 17.9, "surface_cell": {"a": 6.38, "b": 10.97, "gamma": 89.2}}}, "ground_state": {"method": "r²SCAN", "program": "dft", "energy_above_hull_meV_per_atom": 6, "magnetic_order": "none"}, "notes_on_the_results": {"notes": ["As cut, the slab has an electric field inside, from a polar cut or from charge that passes between its sides, and it wasn't relaxed. Another termination of this face needn't have one. Such a field tilts a slab's levels, and makes its energy depend on its thickness. So its figures are unreliable, and none is given as a value."], "on_the_method": {"known_error": "None applies, since it gives no value."}}, "run_times": {"this_property": ["The learned potential PET-OMat, first guess at the structure, which DFT may not use (12 atoms): 7 s on 4 vCPUs (AMD EPYC).", "The learned potential PET-OMat, screening and relaxations of candidate slabs, 5 runs (at most 128 atoms): from 77 s (1 face) to 4.3 min (15 faces) on 16 vCPUs, summing to 10 min.", "r²SCAN relaxation in a fixed cell, 2 runs (9 k-points, cell with vacuum): 49 s (24 atoms, 8 steps) and 89 s (36 atoms, 4 steps) on 16 vCPUs.", "r²SCAN single point, 8 runs: from 15 s (24 atoms, 4 k-points, cell with vacuum) to 72 s (24 atoms, 45 k-points) on 4 vCPUs, summing to 3.7 min.", "r²SCAN single point, 19 runs: from 17 s (24 atoms, 40 k-points) to 12 min (72 atoms, 45 k-points, cell with vacuum) on 16 vCPUs, summing to 60 min.", "r²SCAN single point with band energies (36 atoms, 16 k-points, bands at 20 k-points, cell with vacuum): 2.0 min on 16 vCPUs (AMD EPYC).", "r²SCAN single point with band energies, 2 runs (12 atoms, bands at 1 k-point): 14 s (36 k-points) and 16 s (45 k-points) on 4 vCPUs (Intel Xeon).", "HSE06 single point with band energies (12 atoms, 45 k-points, bands at 4 k-points): 66 s on 16 vCPUs (AMD EPYC).", "HSE06 single point (24 atoms, 4 k-points, cell with vacuum): 98 s on 16 vCPUs (AMD EPYC).", "Together these used 21 vCPU-hours.", "These runs were for 9 cuts of its faces together."]}}